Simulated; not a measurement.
{"series": "Short-range repulsion between Mg and another atom", "what_changes": "the other atom's element", "about": "These values are gathered from the members' own records, and the series may have further members that aren't given here. A pair of members is compared in the methods that have both. The methods disagree on it if two put it in opposite orders, each by more than any stated margin, and it's otherwise too close to tell if one is within that margin. Signs are counted likewise. A percentage is null where the mean size is within the margin. Agreement between methods doesn't show that they're right.", "quantities": [{"quantity": "the closest approach at 10 eV, in Å", "methods_and_checks": [{"for": ["H", "He", "Li", "Be", "B", "C", "N", "O", "F", "Ne", "Na", "Mg", "Al", "Si", "P", "S", "Cl", "Ar", "K", "Ca", "Sc", "Ti", "V", "Cr", "Mn", "Fe", "Co", "Ni", "Cu", "Zn", "Ga", "Ge", "As", "Se", "Br", "Kr", "Rb", "Sr", "Y", "Zr", "Nb", "Mo", "Ru", "Rh", "Pd", "Ag", "Cd", "In", "Sn", "Sb", "Te", "I", "Xe", "Cs", "Ba", "La", "Lu", "Hf", "Ta", "W", "Re", "Os", "Ir", "Pt", "Au", "Hg", "Tl", "Pb", "Bi"], "about": "All-electron calculations in PySCF, spin-unrestricted, with scalar relativity (spin-free X2C), Gaussian nuclei, density fitting and no spin–orbit coupling. The basis is Dyall's uncontracted all-electron triple-zeta one, to which we added even-tempered diffuse functions, and d and f functions in its gaps. It has no counterpoise correction. Of the functionals, r²SCAN is the main one, and only ωB97M-V has a term for dispersion. At each distance r²SCAN searched the spins and the numbers of filled σ, π, δ and φ orbitals, in the like double-zeta basis, with real orbitals and the symmetry C2v. It moved one electron at a time, tried the neighbouring distances' configurations and orbitals, and tried opposite spins on the two atoms. The other methods ranked up to twelve of its configurations within 2 eV of its lowest, in that basis. Its own lowest few and each of theirs were then run in the triple-zeta basis, where each method gives its lowest. They all start from r²SCAN's orbitals, so they can miss a state that it puts higher or lacks, as where Hartree–Fock would part the two spins further, or slide into another of the same symmetry. No solution's stability was tested, so one may be a saddle point, and too high. For each free atom, up to eight within 2 eV were run in every method. A d-block atom was also run from every high-spin filling of its s and d orbitals, and of their hybrids. Under about 100 eV, Hartree–Fock then made a like search of its own for the pair, and gives the lower of its two results. MP2 and CCSD(T) weren't run on that search's states. The turning point of a head-on collision with that energy in the centre-of-mass frame, by interpolating each method's energies. MP2 and CCSD(T) freeze the inner shells of heavy pairs. Hartree–Fock has no correlation, so it's also tallied apart. Pairs of noble gases missed our check against 26 curves of 14 pairs, which were fitted to the scattering of fast beams between 1954 and 1974, and mostly come from one review (Leonas, Sov. Phys. Usp. 15, 266 (1973)). At the middles of those curves, from 0.4 to 78 eV, r²SCAN's closest approach is off by a mean 5.4% (the mark was 5%, the signed mean is +3.7% and the worst 13%), CCSD(T)'s by 5.4% and the ZBL formula's by 9.7%. In its changes between pairs, of a mean 0.61 Å, r²SCAN is off by 21% (the mark was a third), with the right sign in 219 of the 222 over 0.1 Å. Other pairs are unchecked."}, {"for": ["Tc"], "about": "All-electron calculations in PySCF, spin-unrestricted, with scalar relativity (spin-free X2C), Gaussian nuclei, density fitting and no spin–orbit coupling. The basis is Dyall's uncontracted all-electron triple-zeta one, to which we added even-tempered diffuse functions, and d and f functions in its gaps. It has no counterpoise correction. Of the functionals, r²SCAN is the main one, and only ωB97M-V has a term for dispersion. At each distance r²SCAN searched the spins and the numbers of filled σ, π, δ and φ orbitals, in the like double-zeta basis, with real orbitals and the symmetry C2v. It moved one electron at a time, tried the neighbouring distances' configurations and orbitals, and tried opposite spins on the two atoms. The other methods ranked up to twelve of its configurations within 2 eV of its lowest, in that basis. Its own lowest few and each of theirs were then run in the triple-zeta basis, where each method gives its lowest. They all start from r²SCAN's orbitals, so they can miss a state that it puts higher or lacks, as where Hartree–Fock would part the two spins further, or slide into another of the same symmetry. No solution's stability was tested, so one may be a saddle point, and too high. For each free atom, up to eight within 2 eV were run in every method. A d-block atom was also run from every high-spin filling of its s and d orbitals, and of their hybrids. Under about 100 eV, Hartree–Fock then made a like search of its own for the pair, and gives the lower of its two results. MP2 and CCSD(T) weren't run on that search's states. Since r²SCAN doesn't keep Tc's d⁵s², every method, with MP2 and CCSD(T), was also run under about 15 eV from the free atoms' Hartree–Fock orbitals, with Tc in that state and any spins opposed, and gives its lowest result. The turning point of a head-on collision with that energy in the centre-of-mass frame, by interpolating each method's energies. MP2 and CCSD(T) freeze the inner shells of heavy pairs. Hartree–Fock has no correlation, so it's also tallied apart. Pairs of noble gases missed our check against 26 curves of 14 pairs, which were fitted to the scattering of fast beams between 1954 and 1974, and mostly come from one review (Leonas, Sov. Phys. Usp. 15, 266 (1973)). At the middles of those curves, from 0.4 to 78 eV, r²SCAN's closest approach is off by a mean 5.4% (the mark was 5%, the signed mean is +3.7% and the worst 13%), CCSD(T)'s by 5.4% and the ZBL formula's by 9.7%. In its changes between pairs, of a mean 0.61 Å, r²SCAN is off by 21% (the mark was a third), with the right sign in 219 of the 222 over 0.1 Å. Other pairs are unchecked."}], "members": [{"member": "H", "r²SCAN": 0.856, "LDA": 0.85, "PBE0": 0.859, "ωB97M-V": 0.861, "Hartree–Fock": 0.872, "MP2": 0.862, "CCSD(T)": 0.861}, {"member": "He", "r²SCAN": 1.022, "LDA": 1.014, "PBE0": 1.022, "ωB97M-V": 1.024, "Hartree–Fock": 1.027, "MP2": 1.021, "CCSD(T)": 1.02}, {"member": "Li", "r²SCAN": 1.149, "LDA": 1.138, "PBE0": 1.154, "ωB97M-V": 1.162, "Hartree–Fock": 1.172, "MP2": 1.164, "CCSD(T)": 1.154}, {"member": "Be", "r²SCAN": 1.262, "LDA": 1.257, "PBE0": 1.275, "ωB97M-V": 1.301, "Hartree–Fock": 1.282, "MP2": 1.299, "CCSD(T)": 1.299}, {"member": "B", "r²SCAN": 1.246, "LDA": 1.233, "PBE0": 1.253, "ωB97M-V": 1.266, "Hartree–Fock": 1.273, "MP2": 1.26, "CCSD(T)": 1.265}, {"member": "C", "r²SCAN": 1.23, "LDA": 1.211, "PBE0": 1.233, "ωB97M-V": 1.242, "Hartree–Fock": 1.262, "MP2": 1.245, "CCSD(T)": 1.245}, {"member": "N", "r²SCAN": 1.212, "LDA": 1.188, "PBE0": 1.215, "ωB97M-V": 1.218, "Hartree–Fock": 1.261, "MP2": 1.229, "CCSD(T)": 1.224}, {"member": "O", "r²SCAN": 1.151, "LDA": 1.132, "PBE0": 1.155, "ωB97M-V": 1.159, "Hartree–Fock": 1.18, "MP2": 1.158, "CCSD(T)": 1.158}, {"member": "F", "r²SCAN": 1.133, "LDA": 1.121, "PBE0": 1.135, "ωB97M-V": 1.138, "Hartree–Fock": 1.149, "MP2": 1.131, "CCSD(T)": 1.136}, {"member": "Ne", "r²SCAN": 1.242, "LDA": 1.23, "PBE0": 1.243, "ωB97M-V": 1.246, "Hartree–Fock": 1.247, "MP2": 1.243, "CCSD(T)": 1.243}, {"member": "Na", "r²SCAN": 1.346, "LDA": 1.334, "PBE0": 1.351, "ωB97M-V": 1.361, "Hartree–Fock": 1.371, "MP2": 1.358, "CCSD(T)": 1.353}, {"member": "Mg", "r²SCAN": 1.479, "LDA": 1.474, "PBE0": 1.491, "ωB97M-V": 1.517, "Hartree–Fock": 1.511, "MP2": 1.5, "CCSD(T)": 1.503}, {"member": "Al", "r²SCAN": 1.469, "LDA": 1.461, "PBE0": 1.479, "ωB97M-V": 1.498, "Hartree–Fock": 1.503, "MP2": 1.481, "CCSD(T)": 1.488}, {"member": "Si", "r²SCAN": 1.472, "LDA": 1.453, "PBE0": 1.476, "ωB97M-V": 1.486, "Hartree–Fock": 1.51, "MP2": 1.485, "CCSD(T)": 1.484}, {"member": "P", "r²SCAN": 1.46, "LDA": 1.436, "PBE0": 1.464, "ωB97M-V": 1.465, "Hartree–Fock": 1.516, "MP2": 1.472, "CCSD(T)": 1.475}, {"member": "S", "r²SCAN": 1.397, "LDA": 1.375, "PBE0": 1.399, "ωB97M-V": 1.4, "Hartree–Fock": 1.443, "MP2": 1.396, "CCSD(T)": 1.402}, {"member": "Cl", "r²SCAN": 1.402, "LDA": 1.388, "PBE0": 1.403, "ωB97M-V": 1.408, "Hartree–Fock": 1.421, "MP2": 1.401, "CCSD(T)": 1.407}, {"member": "Ar", "r²SCAN": 1.529, "LDA": 1.51, "PBE0": 1.528, "ωB97M-V": 1.532, "Hartree–Fock": 1.546, "MP2": 1.526, "CCSD(T)": 1.527}, {"member": "K", "r²SCAN": 1.587, "LDA": 1.569, "PBE0": 1.592, "ωB97M-V": 1.603, "Hartree–Fock": 1.628, "MP2": 1.602, "CCSD(T)": 1.598}, {"member": "Ca", "r²SCAN": 1.579, "LDA": 1.569, "PBE0": 1.6, "ωB97M-V": 1.625, "Hartree–Fock": 1.658, "MP2": 1.652, "CCSD(T)": 1.642}, {"member": "Sc", "r²SCAN": 1.524, "LDA": 1.505, "PBE0": 1.541, "ωB97M-V": 1.556, "Hartree–Fock": 1.584, "MP2": 1.558, "CCSD(T)": 1.559}, {"member": "Ti", "r²SCAN": 1.499, "LDA": 1.465, "PBE0": 1.506, "ωB97M-V": 1.52, "Hartree–Fock": 1.56, "MP2": 1.506, "CCSD(T)": 1.517}, {"member": "V", "r²SCAN": 1.466, "LDA": 1.441, "PBE0": 1.476, "ωB97M-V": 1.482, "Hartree–Fock": 1.538, "MP2": 1.473, "CCSD(T)": 1.485}, {"member": "Cr", "r²SCAN": 1.487, "LDA": 1.457, "PBE0": 1.492, "ωB97M-V": 1.491, "Hartree–Fock": 1.516, "MP2": 1.487, "CCSD(T)": 1.484}, {"member": "Mn", "r²SCAN": 1.456, "LDA": 1.42, "PBE0": 1.478, "ωB97M-V": 1.492, "Hartree–Fock": 1.579, "MP2": 1.508, "CCSD(T)": 1.508}, {"member": "Fe", "r²SCAN": 1.405, "LDA": 1.371, "PBE0": 1.425, "ωB97M-V": 1.434, "Hartree–Fock": 1.507, "MP2": 1.421, "CCSD(T)": 1.436}, {"member": "Co", "r²SCAN": 1.379, "LDA": 1.339, "PBE0": 1.398, "ωB97M-V": 1.408, "Hartree–Fock": 1.486, "MP2": 1.359, "CCSD(T)": 1.404}, {"member": "Ni", "r²SCAN": 1.346, "LDA": 1.31, "PBE0": 1.358, "ωB97M-V": 1.364, "Hartree–Fock": 1.467, "MP2": 1.315, "CCSD(T)": 1.352}, {"member": "Cu", "r²SCAN": 1.368, "LDA": 1.355, "PBE0": 1.381, "ωB97M-V": 1.386, "Hartree–Fock": 1.413, "MP2": 1.382, "CCSD(T)": 1.38}, {"member": "Zn", "r²SCAN": 1.485, "LDA": 1.479, "PBE0": 1.5, "ωB97M-V": 1.514, "Hartree–Fock": 1.515, "MP2": 1.501, "CCSD(T)": 1.509}, {"member": "Ga", "r²SCAN": 1.483, "LDA": 1.476, "PBE0": 1.498, "ωB97M-V": 1.512, "Hartree–Fock": 1.517, "MP2": 1.494, "CCSD(T)": 1.504}, {"member": "Ge", "r²SCAN": 1.501, "LDA": 1.483, "PBE0": 1.509, "ωB97M-V": 1.517, "Hartree–Fock": 1.541, "MP2": 1.515, "CCSD(T)": 1.515}, {"member": "As", "r²SCAN": 1.515, "LDA": 1.491, "PBE0": 1.522, "ωB97M-V": 1.526, "Hartree–Fock": 1.577, "MP2": 1.527, "CCSD(T)": 1.53}, {"member": "Se", "r²SCAN": 1.469, "LDA": 1.446, "PBE0": 1.473, "ωB97M-V": 1.477, "Hartree–Fock": 1.518, "MP2": 1.468, "CCSD(T)": 1.476}, {"member": "Br", "r²SCAN": 1.493, "LDA": 1.479, "PBE0": 1.496, "ωB97M-V": 1.503, "Hartree–Fock": 1.516, "MP2": 1.493, "CCSD(T)": 1.5}, {"member": "Kr", "r²SCAN": 1.635, "LDA": 1.613, "PBE0": 1.634, "ωB97M-V": 1.638, "Hartree–Fock": 1.657, "MP2": 1.631, "CCSD(T)": 1.634}, {"member": "Rb", "r²SCAN": 1.696, "LDA": 1.677, "PBE0": 1.7, "ωB97M-V": 1.711, "Hartree–Fock": 1.739, "MP2": 1.708, "CCSD(T)": 1.708}, {"member": "Sr", "r²SCAN": 1.702, "LDA": 1.697, "PBE0": 1.718, "ωB97M-V": 1.746, "Hartree–Fock": 1.759, "MP2": 1.761, "CCSD(T)": 1.75}, {"member": "Y", "r²SCAN": 1.656, "LDA": 1.636, "PBE0": 1.663, "ωB97M-V": 1.679, "Hartree–Fock": 1.698, "MP2": 1.68, "CCSD(T)": 1.681}, {"member": "Zr", "r²SCAN": 1.62, "LDA": 1.581, "PBE0": 1.616, "ωB97M-V": 1.623, "Hartree–Fock": 1.666, "MP2": 1.619, "CCSD(T)": 1.626}, {"member": "Nb", "r²SCAN": 1.596, "LDA": 1.568, "PBE0": 1.6, "ωB97M-V": 1.598, "Hartree–Fock": 1.637, "MP2": 1.598, "CCSD(T)": 1.596}, {"member": "Mo", "r²SCAN": 1.603, "LDA": 1.567, "PBE0": 1.605, "ωB97M-V": 1.602, "Hartree–Fock": 1.662, "MP2": 1.609, "CCSD(T)": 1.608}, {"member": "Tc", "r²SCAN": 1.533, "LDA": 1.506, "PBE0": 1.536, "ωB97M-V": 1.542, "Hartree–Fock": 1.618, "MP2": 1.543, "CCSD(T)": 1.551}, {"member": "Ru", "r²SCAN": 1.498, "LDA": 1.472, "PBE0": 1.506, "ωB97M-V": 1.505, "Hartree–Fock": 1.565, "MP2": 1.498, "CCSD(T)": 1.506}, {"member": "Rh", "r²SCAN": 1.474, "LDA": 1.443, "PBE0": 1.48, "ωB97M-V": 1.481, "Hartree–Fock": 1.537, "MP2": 1.469, "CCSD(T)": 1.478}, {"member": "Pd", "r²SCAN": 1.456, "LDA": 1.442, "PBE0": 1.466, "ωB97M-V": 1.476, "Hartree–Fock": 1.495, "MP2": 1.463, "CCSD(T)": 1.465}, {"member": "Ag", "r²SCAN": 1.508, "LDA": 1.493, "PBE0": 1.518, "ωB97M-V": 1.524, "Hartree–Fock": 1.545, "MP2": 1.511, "CCSD(T)": 1.516}, {"member": "Cd", "r²SCAN": 1.607, "LDA": 1.593, "PBE0": 1.619, "ωB97M-V": 1.624, "Hartree–Fock": 1.633, "MP2": 1.613, "CCSD(T)": 1.619}, {"member": "In", "r²SCAN": 1.604, "LDA": 1.595, "PBE0": 1.617, "ωB97M-V": 1.63, "Hartree–Fock": 1.635, "MP2": 1.608, "CCSD(T)": 1.621}, {"member": "Sn", "r²SCAN": 1.614, "LDA": 1.595, "PBE0": 1.621, "ωB97M-V": 1.628, "Hartree–Fock": 1.655, "MP2": 1.621, "CCSD(T)": 1.624}, {"member": "Sb", "r²SCAN": 1.635, "LDA": 1.607, "PBE0": 1.639, "ωB97M-V": 1.643, "Hartree–Fock": 1.691, "MP2": 1.645, "CCSD(T)": 1.645}, {"member": "Te", "r²SCAN": 1.596, "LDA": 1.571, "PBE0": 1.599, "ωB97M-V": 1.604, "Hartree–Fock": 1.643, "MP2": 1.591, "CCSD(T)": 1.601}, {"member": "I", "r²SCAN": 1.632, "LDA": 1.615, "PBE0": 1.634, "ωB97M-V": 1.642, "Hartree–Fock": 1.656, "MP2": 1.628, "CCSD(T)": 1.638}, {"member": "Xe", "r²SCAN": 1.784, "LDA": 1.758, "PBE0": 1.782, "ωB97M-V": 1.787, "Hartree–Fock": 1.811, "MP2": 1.775, "CCSD(T)": 1.78}, {"member": "Cs", "r²SCAN": 1.82, "LDA": 1.8, "PBE0": 1.824, "ωB97M-V": 1.834, "Hartree–Fock": 1.869, "MP2": 1.833, "CCSD(T)": 1.833}, {"member": "Ba", "r²SCAN": 1.786, "LDA": 1.782, "PBE0": 1.8, "ωB97M-V": 1.824, "Hartree–Fock": 1.849, "MP2": 1.83, "CCSD(T)": 1.824}, {"member": "La", "r²SCAN": 1.744, "LDA": 1.718, "PBE0": 1.748, "ωB97M-V": 1.756, "Hartree–Fock": 1.801, "MP2": 1.766, "CCSD(T)": 1.766}, {"member": "Lu", "r²SCAN": 1.646, "LDA": 1.634, "PBE0": 1.661, "ωB97M-V": 1.675, "Hartree–Fock": 1.69, "MP2": 1.659, "CCSD(T)": 1.667}, {"member": "Hf", "r²SCAN": 1.637, "LDA": 1.609, "PBE0": 1.648, "ωB97M-V": 1.661, "Hartree–Fock": 1.684, "MP2": 1.637, "CCSD(T)": 1.651}, {"member": "Ta", "r²SCAN": 1.618, "LDA": 1.593, "PBE0": 1.63, "ωB97M-V": 1.646, "Hartree–Fock": 1.662, "MP2": 1.637, "CCSD(T)": 1.642}, {"member": "W", "r²SCAN": 1.628, "LDA": 1.588, "PBE0": 1.633, "ωB97M-V": 1.631, "Hartree–Fock": 1.675, "MP2": 1.629, "CCSD(T)": 1.627}, {"member": "Re", "r²SCAN": 1.592, "LDA": 1.568, "PBE0": 1.605, "ωB97M-V": 1.621, "Hartree–Fock": 1.684, "MP2": 1.618, "CCSD(T)": 1.621}, {"member": "Os", "r²SCAN": 1.551, "LDA": 1.527, "PBE0": 1.561, "ωB97M-V": 1.573, "Hartree–Fock": 1.615, "MP2": 1.571, "CCSD(T)": 1.577}, {"member": "Ir", "r²SCAN": 1.524, "LDA": 1.494, "PBE0": 1.53, "ωB97M-V": 1.537, "Hartree–Fock": 1.591, "MP2": 1.531, "CCSD(T)": 1.54}, {"member": "Pt", "r²SCAN": 1.498, "LDA": 1.476, "PBE0": 1.506, "ωB97M-V": 1.511, "Hartree–Fock": 1.552, "MP2": 1.503, "CCSD(T)": 1.51}, {"member": "Au", "r²SCAN": 1.536, "LDA": 1.523, "PBE0": 1.547, "ωB97M-V": 1.555, "Hartree–Fock": 1.574, "MP2": 1.547, "CCSD(T)": 1.553}, {"member": "Hg", "r²SCAN": 1.647, "LDA": 1.628, "PBE0": 1.653, "ωB97M-V": 1.656, "Hartree–Fock": 1.674, "MP2": 1.658, "CCSD(T)": 1.662}, {"member": "Tl", "r²SCAN": 1.647, "LDA": 1.637, "PBE0": 1.659, "ωB97M-V": 1.668, "Hartree–Fock": 1.673, "MP2": 1.653, "CCSD(T)": 1.662}, {"member": "Pb", "r²SCAN": 1.651, "LDA": 1.633, "PBE0": 1.658, "ωB97M-V": 1.665, "Hartree–Fock": 1.69, "MP2": 1.657, "CCSD(T)": 1.66}, {"member": "Bi", "r²SCAN": 1.677, "LDA": 1.647, "PBE0": 1.679, "ωB97M-V": 1.683, "Hartree–Fock": 1.731, "MP2": 1.683, "CCSD(T)": 1.684}], "agreement": {"margin": 0.005, "all methods but Hartree–Fock": {"on_each_member's_sign": {"agree": 70, "disagree": 0}, "on_each_pair's_order": {"agree": 2243, "disagree": 70, "too_close_to_tell": 102}}, "all methods": {"on_each_member's_sign": {"agree": 70, "disagree": 0}, "on_each_pair's_order": {"agree": 2167, "disagree": 141, "too_close_to_tell": 107}}, "LDA against r²SCAN": {"on_each_member's_sign": {"agree": 70, "disagree": 0}, "on_each_pair's_order": {"agree": 2300, "disagree": 12, "too_close_to_tell": 103}, "mean_difference": -0.0201, "mean_absolute_difference_as_percent_of_the_mean_size": 1.3, "mean_absolute_difference_in_changes_between_members_as_percent_of_their_mean_size": 5.6}, "PBE0 against r²SCAN": {"on_each_member's_sign": {"agree": 70, "disagree": 0}, "on_each_pair's_order": {"agree": 2322, "disagree": 1, "too_close_to_tell": 92}, "mean_difference": 0.0075, "mean_absolute_difference_as_percent_of_the_mean_size": 0.5, "mean_absolute_difference_in_changes_between_members_as_percent_of_their_mean_size": 3.3}, "ωB97M-V against r²SCAN": {"on_each_member's_sign": {"agree": 70, "disagree": 0}, "on_each_pair's_order": {"agree": 2290, "disagree": 23, "too_close_to_tell": 102}, "mean_difference": 0.016, "mean_absolute_difference_as_percent_of_the_mean_size": 1.1, "mean_absolute_difference_in_changes_between_members_as_percent_of_their_mean_size": 6.6}, "MP2 against r²SCAN": {"on_each_member's_sign": {"agree": 70, "disagree": 0}, "on_each_pair's_order": {"agree": 2284, "disagree": 38, "too_close_to_tell": 93}, "mean_difference": 0.0104, "mean_absolute_difference_as_percent_of_the_mean_size": 0.9, "mean_absolute_difference_in_changes_between_members_as_percent_of_their_mean_size": 8.2}, "CCSD(T) against r²SCAN": {"on_each_member's_sign": {"agree": 70, "disagree": 0}, "on_each_pair's_order": {"agree": 2290, "disagree": 26, "too_close_to_tell": 99}, "mean_difference": 0.0146, "mean_absolute_difference_as_percent_of_the_mean_size": 1.0, "mean_absolute_difference_in_changes_between_members_as_percent_of_their_mean_size": 7.0}, "Hartree–Fock against r²SCAN": {"on_each_member's_sign": {"agree": 70, "disagree": 0}, "on_each_pair's_order": {"agree": 2231, "disagree": 74, "too_close_to_tell": 110}, "mean_difference": 0.0462, "mean_absolute_difference_as_percent_of_the_mean_size": 3.1, "mean_absolute_difference_in_changes_between_members_as_percent_of_their_mean_size": 13.5}}}, {"quantity": "the closest approach at 100 eV, in Å", "methods_and_checks": [{"for": ["H", "He", "Li", "Be", "B", "C", "N", "O", "F", "Ne", "Na", "Mg", "Al", "Si", "P", "S", "Cl", "Ar", "K", "Ca", "Sc", "Ti", "V", "Cr", "Mn", "Fe", "Co", "Ni", "Cu", "Zn", "Ga", "Ge", "As", "Se", "Br", "Kr", "Rb", "Sr", "Y", "Zr", "Nb", "Mo", "Ru", "Rh", "Pd", "Ag", "Cd", "In", "Sn", "Sb", "Te", "I", "Xe", "Cs", "Ba", "La", "Lu", "Hf", "Ta", "W", "Re", "Os", "Ir", "Pt", "Au", "Hg", "Tl", "Pb", "Bi"], "about": "All-electron calculations in PySCF, spin-unrestricted, with scalar relativity (spin-free X2C), Gaussian nuclei, density fitting and no spin–orbit coupling. The basis is Dyall's uncontracted all-electron triple-zeta one, to which we added even-tempered diffuse functions, and d and f functions in its gaps. It has no counterpoise correction. Of the functionals, r²SCAN is the main one, and only ωB97M-V has a term for dispersion. At each distance r²SCAN searched the spins and the numbers of filled σ, π, δ and φ orbitals, in the like double-zeta basis, with real orbitals and the symmetry C2v. It moved one electron at a time, tried the neighbouring distances' configurations and orbitals, and tried opposite spins on the two atoms. The other methods ranked up to twelve of its configurations within 2 eV of its lowest, in that basis. Its own lowest few and each of theirs were then run in the triple-zeta basis, where each method gives its lowest. They all start from r²SCAN's orbitals, so they can miss a state that it puts higher or lacks, as where Hartree–Fock would part the two spins further, or slide into another of the same symmetry. No solution's stability was tested, so one may be a saddle point, and too high. For each free atom, up to eight within 2 eV were run in every method. A d-block atom was also run from every high-spin filling of its s and d orbitals, and of their hybrids. Under about 100 eV, Hartree–Fock then made a like search of its own for the pair, and gives the lower of its two results. MP2 and CCSD(T) weren't run on that search's states. The turning point of a head-on collision with that energy in the centre-of-mass frame, by interpolating each method's energies. MP2 and CCSD(T) freeze the inner shells of heavy pairs. Hartree–Fock has no correlation, so it's also tallied apart. Pairs of noble gases missed our check against 26 curves of 14 pairs, which were fitted to the scattering of fast beams between 1954 and 1974, and mostly come from one review (Leonas, Sov. Phys. Usp. 15, 266 (1973)). At the middles of those curves, from 0.4 to 78 eV, r²SCAN's closest approach is off by a mean 5.4% (the mark was 5%, the signed mean is +3.7% and the worst 13%), CCSD(T)'s by 5.4% and the ZBL formula's by 9.7%. In its changes between pairs, of a mean 0.61 Å, r²SCAN is off by 21% (the mark was a third), with the right sign in 219 of the 222 over 0.1 Å. Other pairs are unchecked."}, {"for": ["Tc"], "about": "All-electron calculations in PySCF, spin-unrestricted, with scalar relativity (spin-free X2C), Gaussian nuclei, density fitting and no spin–orbit coupling. The basis is Dyall's uncontracted all-electron triple-zeta one, to which we added even-tempered diffuse functions, and d and f functions in its gaps. It has no counterpoise correction. Of the functionals, r²SCAN is the main one, and only ωB97M-V has a term for dispersion. At each distance r²SCAN searched the spins and the numbers of filled σ, π, δ and φ orbitals, in the like double-zeta basis, with real orbitals and the symmetry C2v. It moved one electron at a time, tried the neighbouring distances' configurations and orbitals, and tried opposite spins on the two atoms. The other methods ranked up to twelve of its configurations within 2 eV of its lowest, in that basis. Its own lowest few and each of theirs were then run in the triple-zeta basis, where each method gives its lowest. They all start from r²SCAN's orbitals, so they can miss a state that it puts higher or lacks, as where Hartree–Fock would part the two spins further, or slide into another of the same symmetry. No solution's stability was tested, so one may be a saddle point, and too high. For each free atom, up to eight within 2 eV were run in every method. A d-block atom was also run from every high-spin filling of its s and d orbitals, and of their hybrids. Under about 100 eV, Hartree–Fock then made a like search of its own for the pair, and gives the lower of its two results. MP2 and CCSD(T) weren't run on that search's states. Since r²SCAN doesn't keep Tc's d⁵s², every method, with MP2 and CCSD(T), was also run under about 15 eV from the free atoms' Hartree–Fock orbitals, with Tc in that state and any spins opposed, and gives its lowest result. The turning point of a head-on collision with that energy in the centre-of-mass frame, by interpolating each method's energies. MP2 and CCSD(T) freeze the inner shells of heavy pairs. Hartree–Fock has no correlation, so it's also tallied apart. Pairs of noble gases missed our check against 26 curves of 14 pairs, which were fitted to the scattering of fast beams between 1954 and 1974, and mostly come from one review (Leonas, Sov. Phys. Usp. 15, 266 (1973)). At the middles of those curves, from 0.4 to 78 eV, r²SCAN's closest approach is off by a mean 5.4% (the mark was 5%, the signed mean is +3.7% and the worst 13%), CCSD(T)'s by 5.4% and the ZBL formula's by 9.7%. In its changes between pairs, of a mean 0.61 Å, r²SCAN is off by 21% (the mark was a third), with the right sign in 219 of the 222 over 0.1 Å. Other pairs are unchecked."}], "members": [{"member": "H", "r²SCAN": 0.343, "LDA": 0.343, "PBE0": 0.344, "ωB97M-V": 0.344, "Hartree–Fock": 0.344, "MP2": 0.344, "CCSD(T)": 0.343}, {"member": "He", "r²SCAN": 0.496, "LDA": 0.493, "PBE0": 0.496, "ωB97M-V": 0.496, "Hartree–Fock": 0.5, "MP2": 0.497, "CCSD(T)": 0.497}, {"member": "Li", "r²SCAN": 0.569, "LDA": 0.566, "PBE0": 0.569, "ωB97M-V": 0.57, "Hartree–Fock": 0.572, "MP2": 0.57, "CCSD(T)": 0.57}, {"member": "Be", "r²SCAN": 0.603, "LDA": 0.601, "PBE0": 0.603, "ωB97M-V": 0.604, "Hartree–Fock": 0.606, "MP2": 0.604, "CCSD(T)": 0.604}, {"member": "B", "r²SCAN": 0.624, "LDA": 0.622, "PBE0": 0.625, "ωB97M-V": 0.626, "Hartree–Fock": 0.627, "MP2": 0.625, "CCSD(T)": 0.626}, {"member": "C", "r²SCAN": 0.644, "LDA": 0.64, "PBE0": 0.644, "ωB97M-V": 0.645, "Hartree–Fock": 0.648, "MP2": 0.645, "CCSD(T)": 0.646}, {"member": "N", "r²SCAN": 0.659, "LDA": 0.654, "PBE0": 0.658, "ωB97M-V": 0.659, "Hartree–Fock": 0.664, "MP2": 0.659, "CCSD(T)": 0.66}, {"member": "O", "r²SCAN": 0.674, "LDA": 0.668, "PBE0": 0.673, "ωB97M-V": 0.674, "Hartree–Fock": 0.678, "MP2": 0.674, "CCSD(T)": 0.674}, {"member": "F", "r²SCAN": 0.716, "LDA": 0.71, "PBE0": 0.715, "ωB97M-V": 0.717, "Hartree–Fock": 0.72, "MP2": 0.717, "CCSD(T)": 0.717}, {"member": "Ne", "r²SCAN": 0.777, "LDA": 0.772, "PBE0": 0.777, "ωB97M-V": 0.778, "Hartree–Fock": 0.782, "MP2": 0.779, "CCSD(T)": 0.778}, {"member": "Na", "r²SCAN": 0.789, "LDA": 0.785, "PBE0": 0.788, "ωB97M-V": 0.789, "Hartree–Fock": 0.791, "MP2": 0.789, "CCSD(T)": 0.789}, {"member": "Mg", "r²SCAN": 0.796, "LDA": 0.793, "PBE0": 0.796, "ωB97M-V": 0.798, "Hartree–Fock": 0.798, "MP2": 0.796, "CCSD(T)": 0.797}, {"member": "Al", "r²SCAN": 0.801, "LDA": 0.798, "PBE0": 0.801, "ωB97M-V": 0.802, "Hartree–Fock": 0.803, "MP2": 0.801, "CCSD(T)": 0.801}, {"member": "Si", "r²SCAN": 0.808, "LDA": 0.804, "PBE0": 0.808, "ωB97M-V": 0.809, "Hartree–Fock": 0.812, "MP2": 0.808, "CCSD(T)": 0.809}, {"member": "P", "r²SCAN": 0.816, "LDA": 0.812, "PBE0": 0.816, "ωB97M-V": 0.817, "Hartree–Fock": 0.821, "MP2": 0.816, "CCSD(T)": 0.817}, {"member": "S", "r²SCAN": 0.824, "LDA": 0.819, "PBE0": 0.825, "ωB97M-V": 0.825, "Hartree–Fock": 0.83, "MP2": 0.824, "CCSD(T)": 0.824}, {"member": "Cl", "r²SCAN": 0.846, "LDA": 0.841, "PBE0": 0.846, "ωB97M-V": 0.847, "Hartree–Fock": 0.851, "MP2": 0.846, "CCSD(T)": 0.847}, {"member": "Ar", "r²SCAN": 0.884, "LDA": 0.878, "PBE0": 0.883, "ωB97M-V": 0.884, "Hartree–Fock": 0.889, "MP2": 0.884, "CCSD(T)": 0.884}, {"member": "K", "r²SCAN": 0.903, "LDA": 0.897, "PBE0": 0.903, "ωB97M-V": 0.905, "Hartree–Fock": 0.912, "MP2": 0.906, "CCSD(T)": 0.905}, {"member": "Ca", "r²SCAN": 0.91, "LDA": 0.904, "PBE0": 0.911, "ωB97M-V": 0.913, "Hartree–Fock": 0.921, "MP2": 0.915, "CCSD(T)": 0.914}, {"member": "Sc", "r²SCAN": 0.907, "LDA": 0.9, "PBE0": 0.908, "ωB97M-V": 0.909, "Hartree–Fock": 0.916, "MP2": 0.91, "CCSD(T)": 0.91}, {"member": "Ti", "r²SCAN": 0.904, "LDA": 0.896, "PBE0": 0.904, "ωB97M-V": 0.906, "Hartree–Fock": 0.914, "MP2": 0.906, "CCSD(T)": 0.907}, {"member": "V", "r²SCAN": 0.899, "LDA": 0.892, "PBE0": 0.899, "ωB97M-V": 0.9, "Hartree–Fock": 0.906, "MP2": 0.899, "CCSD(T)": 0.901}, {"member": "Cr", "r²SCAN": 0.897, "LDA": 0.889, "PBE0": 0.897, "ωB97M-V": 0.897, "Hartree–Fock": 0.905, "MP2": 0.896, "CCSD(T)": 0.897}, {"member": "Mn", "r²SCAN": 0.89, "LDA": 0.881, "PBE0": 0.891, "ωB97M-V": 0.892, "Hartree–Fock": 0.904, "MP2": 0.89, "CCSD(T)": 0.893}, {"member": "Fe", "r²SCAN": 0.877, "LDA": 0.869, "PBE0": 0.878, "ωB97M-V": 0.879, "Hartree–Fock": 0.892, "MP2": 0.876, "CCSD(T)": 0.88}, {"member": "Co", "r²SCAN": 0.869, "LDA": 0.862, "PBE0": 0.869, "ωB97M-V": 0.871, "Hartree–Fock": 0.881, "MP2": 0.868, "CCSD(T)": 0.871}, {"member": "Ni", "r²SCAN": 0.868, "LDA": 0.863, "PBE0": 0.868, "ωB97M-V": 0.87, "Hartree–Fock": 0.876, "MP2": 0.868, "CCSD(T)": 0.869}, {"member": "Cu", "r²SCAN": 0.874, "LDA": 0.87, "PBE0": 0.875, "ωB97M-V": 0.876, "Hartree–Fock": 0.877, "MP2": 0.876, "CCSD(T)": 0.876}, {"member": "Zn", "r²SCAN": 0.885, "LDA": 0.882, "PBE0": 0.886, "ωB97M-V": 0.887, "Hartree–Fock": 0.887, "MP2": 0.887, "CCSD(T)": 0.887}, {"member": "Ga", "r²SCAN": 0.89, "LDA": 0.887, "PBE0": 0.891, "ωB97M-V": 0.892, "Hartree–Fock": 0.893, "MP2": 0.89, "CCSD(T)": 0.891}, {"member": "Ge", "r²SCAN": 0.896, "LDA": 0.892, "PBE0": 0.897, "ωB97M-V": 0.898, "Hartree–Fock": 0.9, "MP2": 0.897, "CCSD(T)": 0.897}, {"member": "As", "r²SCAN": 0.902, "LDA": 0.898, "PBE0": 0.903, "ωB97M-V": 0.904, "Hartree–Fock": 0.908, "MP2": 0.903, "CCSD(T)": 0.903}, {"member": "Se", "r²SCAN": 0.91, "LDA": 0.905, "PBE0": 0.91, "ωB97M-V": 0.911, "Hartree–Fock": 0.915, "MP2": 0.909, "CCSD(T)": 0.91}, {"member": "Br", "r²SCAN": 0.931, "LDA": 0.926, "PBE0": 0.931, "ωB97M-V": 0.932, "Hartree–Fock": 0.935, "MP2": 0.93, "CCSD(T)": 0.931}, {"member": "Kr", "r²SCAN": 0.965, "LDA": 0.959, "PBE0": 0.964, "ωB97M-V": 0.966, "Hartree–Fock": 0.969, "MP2": 0.964, "CCSD(T)": 0.964}, {"member": "Rb", "r²SCAN": 0.984, "LDA": 0.978, "PBE0": 0.984, "ωB97M-V": 0.985, "Hartree–Fock": 0.99, "MP2": 0.985, "CCSD(T)": 0.984}, {"member": "Sr", "r²SCAN": 0.993, "LDA": 0.988, "PBE0": 0.994, "ωB97M-V": 0.996, "Hartree–Fock": 1.002, "MP2": 0.997, "CCSD(T)": 0.997}, {"member": "Y", "r²SCAN": 0.994, "LDA": 0.988, "PBE0": 0.994, "ωB97M-V": 0.996, "Hartree–Fock": 1.001, "MP2": 0.996, "CCSD(T)": 0.996}, {"member": "Zr", "r²SCAN": 0.993, "LDA": 0.986, "PBE0": 0.993, "ωB97M-V": 0.995, "Hartree–Fock": 1.001, "MP2": 0.994, "CCSD(T)": 0.995}, {"member": "Nb", "r²SCAN": 0.993, "LDA": 0.986, "PBE0": 0.992, "ωB97M-V": 0.993, "Hartree–Fock": 1.001, "MP2": 0.993, "CCSD(T)": 0.993}, {"member": "Mo", "r²SCAN": 0.993, "LDA": 0.985, "PBE0": 0.992, "ωB97M-V": 0.992, "Hartree–Fock": 1.004, "MP2": 0.992, "CCSD(T)": 0.993}, {"member": "Tc", "r²SCAN": 0.987, "LDA": 0.979, "PBE0": 0.986, "ωB97M-V": 0.987, "Hartree–Fock": 0.999, "MP2": 0.987, "CCSD(T)": 0.988}, {"member": "Ru", "r²SCAN": 0.979, "LDA": 0.971, "PBE0": 0.978, "ωB97M-V": 0.979, "Hartree–Fock": 0.988, "MP2": 0.978, "CCSD(T)": 0.979}, {"member": "Rh", "r²SCAN": 0.976, "LDA": 0.97, "PBE0": 0.976, "ωB97M-V": 0.977, "Hartree–Fock": 0.984, "MP2": 0.976, "CCSD(T)": 0.977}, {"member": "Pd", "r²SCAN": 0.984, "LDA": 0.98, "PBE0": 0.985, "ωB97M-V": 0.987, "Hartree–Fock": 0.988, "MP2": 0.986, "CCSD(T)": 0.986}, {"member": "Ag", "r²SCAN": 0.996, "LDA": 0.991, "PBE0": 0.997, "ωB97M-V": 0.998, "Hartree–Fock": 1.0, "MP2": 0.997, "CCSD(T)": 0.998}, {"member": "Cd", "r²SCAN": 1.006, "LDA": 1.002, "PBE0": 1.007, "ωB97M-V": 1.008, "Hartree–Fock": 1.01, "MP2": 1.008, "CCSD(T)": 1.008}, {"member": "In", "r²SCAN": 1.007, "LDA": 1.003, "PBE0": 1.008, "ωB97M-V": 1.009, "Hartree–Fock": 1.012, "MP2": 1.007, "CCSD(T)": 1.008}, {"member": "Sn", "r²SCAN": 1.01, "LDA": 1.005, "PBE0": 1.01, "ωB97M-V": 1.012, "Hartree–Fock": 1.015, "MP2": 1.01, "CCSD(T)": 1.011}, {"member": "Sb", "r²SCAN": 1.012, "LDA": 1.007, "PBE0": 1.013, "ωB97M-V": 1.014, "Hartree–Fock": 1.019, "MP2": 1.013, "CCSD(T)": 1.013}, {"member": "Te", "r²SCAN": 1.013, "LDA": 1.008, "PBE0": 1.013, "ωB97M-V": 1.015, "Hartree–Fock": 1.02, "MP2": 1.012, "CCSD(T)": 1.014}, {"member": "I", "r²SCAN": 1.027, "LDA": 1.022, "PBE0": 1.027, "ωB97M-V": 1.029, "Hartree–Fock": 1.033, "MP2": 1.027, "CCSD(T)": 1.028}, {"member": "Xe", "r²SCAN": 1.053, "LDA": 1.046, "PBE0": 1.052, "ωB97M-V": 1.054, "Hartree–Fock": 1.059, "MP2": 1.052, "CCSD(T)": 1.052}, {"member": "Cs", "r²SCAN": 1.063, "LDA": 1.057, "PBE0": 1.064, "ωB97M-V": 1.065, "Hartree–Fock": 1.072, "MP2": 1.065, "CCSD(T)": 1.065}, {"member": "Ba", "r²SCAN": 1.064, "LDA": 1.059, "PBE0": 1.066, "ωB97M-V": 1.069, "Hartree–Fock": 1.075, "MP2": 1.07, "CCSD(T)": 1.07}, {"member": "La", "r²SCAN": 1.053, "LDA": 1.047, "PBE0": 1.055, "ωB97M-V": 1.057, "Hartree–Fock": 1.069, "MP2": 1.061, "CCSD(T)": 1.062}, {"member": "Lu", "r²SCAN": 1.011, "LDA": 1.007, "PBE0": 1.013, "ωB97M-V": 1.015, "Hartree–Fock": 1.019, "MP2": 1.012, "CCSD(T)": 1.014}, {"member": "Hf", "r²SCAN": 1.014, "LDA": 1.01, "PBE0": 1.016, "ωB97M-V": 1.018, "Hartree–Fock": 1.022, "MP2": 1.015, "CCSD(T)": 1.017}, {"member": "Ta", "r²SCAN": 1.017, "LDA": 1.011, "PBE0": 1.018, "ωB97M-V": 1.02, "Hartree–Fock": 1.025, "MP2": 1.016, "CCSD(T)": 1.019}, {"member": "W", "r²SCAN": 1.02, "LDA": 1.013, "PBE0": 1.02, "ωB97M-V": 1.021, "Hartree–Fock": 1.031, "MP2": 1.018, "CCSD(T)": 1.02}, {"member": "Re", "r²SCAN": 1.02, "LDA": 1.013, "PBE0": 1.021, "ωB97M-V": 1.022, "Hartree–Fock": 1.032, "MP2": 1.021, "CCSD(T)": 1.023}, {"member": "Os", "r²SCAN": 1.014, "LDA": 1.008, "PBE0": 1.015, "ωB97M-V": 1.016, "Hartree–Fock": 1.025, "MP2": 1.018, "CCSD(T)": 1.019}, {"member": "Ir", "r²SCAN": 1.012, "LDA": 1.007, "PBE0": 1.013, "ωB97M-V": 1.014, "Hartree–Fock": 1.021, "MP2": 1.016, "CCSD(T)": 1.017}, {"member": "Pt", "r²SCAN": 1.019, "LDA": 1.015, "PBE0": 1.02, "ωB97M-V": 1.022, "Hartree–Fock": 1.025, "MP2": 1.024, "CCSD(T)": 1.024}, {"member": "Au", "r²SCAN": 1.035, "LDA": 1.031, "PBE0": 1.036, "ωB97M-V": 1.038, "Hartree–Fock": 1.039, "MP2": 1.041, "CCSD(T)": 1.041}, {"member": "Hg", "r²SCAN": 1.052, "LDA": 1.048, "PBE0": 1.052, "ωB97M-V": 1.054, "Hartree–Fock": 1.055, "MP2": 1.057, "CCSD(T)": 1.057}, {"member": "Tl", "r²SCAN": 1.055, "LDA": 1.051, "PBE0": 1.056, "ωB97M-V": 1.057, "Hartree–Fock": 1.059, "MP2": 1.057, "CCSD(T)": 1.058}, {"member": "Pb", "r²SCAN": 1.06, "LDA": 1.055, "PBE0": 1.06, "ωB97M-V": 1.061, "Hartree–Fock": 1.065, "MP2": 1.061, "CCSD(T)": 1.061}, {"member": "Bi", "r²SCAN": 1.064, "LDA": 1.058, "PBE0": 1.064, "ωB97M-V": 1.065, "Hartree–Fock": 1.07, "MP2": 1.064, "CCSD(T)": 1.065}], "agreement": {"margin": 0.005, "all methods but Hartree–Fock": {"on_each_member's_sign": {"agree": 70, "disagree": 0}, "on_each_pair's_order": {"agree": 2281, "disagree": 0, "too_close_to_tell": 134}}, "all methods": {"on_each_member's_sign": {"agree": 70, "disagree": 0}, "on_each_pair's_order": {"agree": 2267, "disagree": 2, "too_close_to_tell": 146}}, "LDA against r²SCAN": {"on_each_member's_sign": {"agree": 70, "disagree": 0}, "on_each_pair's_order": {"agree": 2298, "disagree": 0, "too_close_to_tell": 117}, "mean_difference": -0.00519, "mean_absolute_difference_as_percent_of_the_mean_size": 0.6, "mean_absolute_difference_in_changes_between_members_as_percent_of_their_mean_size": 1.2}, "PBE0 against r²SCAN": {"on_each_member's_sign": {"agree": 70, "disagree": 0}, "on_each_pair's_order": {"agree": 2309, "disagree": 0, "too_close_to_tell": 106}, "mean_difference": 0.000329, "mean_absolute_difference_as_percent_of_the_mean_size": 0.1, "mean_absolute_difference_in_changes_between_members_as_percent_of_their_mean_size": 0.6}, "ωB97M-V against r²SCAN": {"on_each_member's_sign": {"agree": 70, "disagree": 0}, "on_each_pair's_order": {"agree": 2305, "disagree": 0, "too_close_to_tell": 110}, "mean_difference": 0.00161, "mean_absolute_difference_as_percent_of_the_mean_size": 0.2, "mean_absolute_difference_in_changes_between_members_as_percent_of_their_mean_size": 0.8}, "MP2 against r²SCAN": {"on_each_member's_sign": {"agree": 70, "disagree": 0}, "on_each_pair's_order": {"agree": 2298, "disagree": 0, "too_close_to_tell": 117}, "mean_difference": 0.00107, "mean_absolute_difference_as_percent_of_the_mean_size": 0.2, "mean_absolute_difference_in_changes_between_members_as_percent_of_their_mean_size": 1.3}, "CCSD(T) against r²SCAN": {"on_each_member's_sign": {"agree": 70, "disagree": 0}, "on_each_pair's_order": {"agree": 2297, "disagree": 0, "too_close_to_tell": 118}, "mean_difference": 0.00174, "mean_absolute_difference_as_percent_of_the_mean_size": 0.2, "mean_absolute_difference_in_changes_between_members_as_percent_of_their_mean_size": 1.2}, "Hartree–Fock against r²SCAN": {"on_each_member's_sign": {"agree": 70, "disagree": 0}, "on_each_pair's_order": {"agree": 2291, "disagree": 0, "too_close_to_tell": 124}, "mean_difference": 0.00654, "mean_absolute_difference_as_percent_of_the_mean_size": 0.7, "mean_absolute_difference_in_changes_between_members_as_percent_of_their_mean_size": 2.4}}}, {"quantity": "the closest approach at 100 eV less the ZBL formula's, in % of that", "methods_and_checks": [{"for": ["H", "He", "Li", "Be", "B", "C", "N", "O", "F", "Ne", "Na", "Mg", "Al", "Si", "P", "S", "Cl", "Ar", "K", "Ca", "Sc", "Ti", "V", "Cr", "Mn", "Fe", "Co", "Ni", "Cu", "Zn", "Ga", "Ge", "As", "Se", "Br", "Kr", "Rb", "Sr", "Y", "Zr", "Nb", "Mo", "Ru", "Rh", "Pd", "Ag", "Cd", "In", "Sn", "Sb", "Te", "I", "Xe", "Cs", "Ba", "La", "Lu", "Hf", "Ta", "W", "Re", "Os", "Ir", "Pt", "Au", "Hg", "Tl", "Pb", "Bi"], "about": "All-electron calculations in PySCF, spin-unrestricted, with scalar relativity (spin-free X2C), Gaussian nuclei, density fitting and no spin–orbit coupling. The basis is Dyall's uncontracted all-electron triple-zeta one, to which we added even-tempered diffuse functions, and d and f functions in its gaps. It has no counterpoise correction. Of the functionals, r²SCAN is the main one, and only ωB97M-V has a term for dispersion. At each distance r²SCAN searched the spins and the numbers of filled σ, π, δ and φ orbitals, in the like double-zeta basis, with real orbitals and the symmetry C2v. It moved one electron at a time, tried the neighbouring distances' configurations and orbitals, and tried opposite spins on the two atoms. The other methods ranked up to twelve of its configurations within 2 eV of its lowest, in that basis. Its own lowest few and each of theirs were then run in the triple-zeta basis, where each method gives its lowest. They all start from r²SCAN's orbitals, so they can miss a state that it puts higher or lacks, as where Hartree–Fock would part the two spins further, or slide into another of the same symmetry. No solution's stability was tested, so one may be a saddle point, and too high. For each free atom, up to eight within 2 eV were run in every method. A d-block atom was also run from every high-spin filling of its s and d orbitals, and of their hybrids. Under about 100 eV, Hartree–Fock then made a like search of its own for the pair, and gives the lower of its two results. MP2 and CCSD(T) weren't run on that search's states. The turning point of a head-on collision with that energy in the centre-of-mass frame, by interpolating each method's energies. MP2 and CCSD(T) freeze the inner shells of heavy pairs. Hartree–Fock has no correlation, so it's also tallied apart. Pairs of noble gases missed our check against 26 curves of 14 pairs, which were fitted to the scattering of fast beams between 1954 and 1974, and mostly come from one review (Leonas, Sov. Phys. Usp. 15, 266 (1973)). At the middles of those curves, from 0.4 to 78 eV, r²SCAN's closest approach is off by a mean 5.4% (the mark was 5%, the signed mean is +3.7% and the worst 13%), CCSD(T)'s by 5.4% and the ZBL formula's by 9.7%. In its changes between pairs, of a mean 0.61 Å, r²SCAN is off by 21% (the mark was a third), with the right sign in 219 of the 222 over 0.1 Å. Other pairs are unchecked."}, {"for": ["Tc"], "about": "All-electron calculations in PySCF, spin-unrestricted, with scalar relativity (spin-free X2C), Gaussian nuclei, density fitting and no spin–orbit coupling. The basis is Dyall's uncontracted all-electron triple-zeta one, to which we added even-tempered diffuse functions, and d and f functions in its gaps. It has no counterpoise correction. Of the functionals, r²SCAN is the main one, and only ωB97M-V has a term for dispersion. At each distance r²SCAN searched the spins and the numbers of filled σ, π, δ and φ orbitals, in the like double-zeta basis, with real orbitals and the symmetry C2v. It moved one electron at a time, tried the neighbouring distances' configurations and orbitals, and tried opposite spins on the two atoms. The other methods ranked up to twelve of its configurations within 2 eV of its lowest, in that basis. Its own lowest few and each of theirs were then run in the triple-zeta basis, where each method gives its lowest. They all start from r²SCAN's orbitals, so they can miss a state that it puts higher or lacks, as where Hartree–Fock would part the two spins further, or slide into another of the same symmetry. No solution's stability was tested, so one may be a saddle point, and too high. For each free atom, up to eight within 2 eV were run in every method. A d-block atom was also run from every high-spin filling of its s and d orbitals, and of their hybrids. Under about 100 eV, Hartree–Fock then made a like search of its own for the pair, and gives the lower of its two results. MP2 and CCSD(T) weren't run on that search's states. Since r²SCAN doesn't keep Tc's d⁵s², every method, with MP2 and CCSD(T), was also run under about 15 eV from the free atoms' Hartree–Fock orbitals, with Tc in that state and any spins opposed, and gives its lowest result. The turning point of a head-on collision with that energy in the centre-of-mass frame, by interpolating each method's energies. MP2 and CCSD(T) freeze the inner shells of heavy pairs. Hartree–Fock has no correlation, so it's also tallied apart. Pairs of noble gases missed our check against 26 curves of 14 pairs, which were fitted to the scattering of fast beams between 1954 and 1974, and mostly come from one review (Leonas, Sov. Phys. Usp. 15, 266 (1973)). At the middles of those curves, from 0.4 to 78 eV, r²SCAN's closest approach is off by a mean 5.4% (the mark was 5%, the signed mean is +3.7% and the worst 13%), CCSD(T)'s by 5.4% and the ZBL formula's by 9.7%. In its changes between pairs, of a mean 0.61 Å, r²SCAN is off by 21% (the mark was a third), with the right sign in 219 of the 222 over 0.1 Å. Other pairs are unchecked."}], "members": [{"member": "H", "r²SCAN": -4.1, "LDA": -4.1, "PBE0": -4.1, "ωB97M-V": -4.0, "Hartree–Fock": -3.9, "MP2": -4.0, "CCSD(T)": -4.1}, {"member": "He", "r²SCAN": 6.7, "LDA": 6.0, "PBE0": 6.7, "ωB97M-V": 6.8, "Hartree–Fock": 7.5, "MP2": 7.0, "CCSD(T)": 6.9}, {"member": "Li", "r²SCAN": 7.0, "LDA": 6.5, "PBE0": 7.0, "ωB97M-V": 7.1, "Hartree–Fock": 7.7, "MP2": 7.2, "CCSD(T)": 7.2}, {"member": "Be", "r²SCAN": 3.9, "LDA": 3.4, "PBE0": 3.9, "ωB97M-V": 4.1, "Hartree–Fock": 4.3, "MP2": 4.0, "CCSD(T)": 4.1}, {"member": "B", "r²SCAN": 0.8, "LDA": 0.4, "PBE0": 0.9, "ωB97M-V": 1.1, "Hartree–Fock": 1.2, "MP2": 1.0, "CCSD(T)": 1.1}, {"member": "C", "r²SCAN": -1.1, "LDA": -1.7, "PBE0": -1.1, "ωB97M-V": -0.9, "Hartree–Fock": -0.5, "MP2": -1.0, "CCSD(T)": -0.9}, {"member": "N", "r²SCAN": -2.9, "LDA": -3.6, "PBE0": -3.0, "ωB97M-V": -2.8, "Hartree–Fock": -2.1, "MP2": -2.8, "CCSD(T)": -2.7}, {"member": "O", "r²SCAN": -4.0, "LDA": -4.8, "PBE0": -4.1, "ωB97M-V": -3.9, "Hartree–Fock": -3.3, "MP2": -4.0, "CCSD(T)": -3.9}, {"member": "F", "r²SCAN": -0.9, "LDA": -1.8, "PBE0": -1.0, "ωB97M-V": -0.8, "Hartree–Fock": -0.4, "MP2": -0.8, "CCSD(T)": -0.8}, {"member": "Ne", "r²SCAN": 4.9, "LDA": 4.2, "PBE0": 4.8, "ωB97M-V": 4.9, "Hartree–Fock": 5.4, "MP2": 5.0, "CCSD(T)": 5.0}, {"member": "Na", "r²SCAN": 4.0, "LDA": 3.5, "PBE0": 4.0, "ωB97M-V": 4.1, "Hartree–Fock": 4.4, "MP2": 4.1, "CCSD(T)": 4.0}, {"member": "Mg", "r²SCAN": 2.9, "LDA": 2.6, "PBE0": 2.9, "ωB97M-V": 3.1, "Hartree–Fock": 3.2, "MP2": 3.0, "CCSD(T)": 3.0}, {"member": "Al", "r²SCAN": 1.7, "LDA": 1.3, "PBE0": 1.7, "ωB97M-V": 1.9, "Hartree–Fock": 2.0, "MP2": 1.7, "CCSD(T)": 1.7}, {"member": "Si", "r²SCAN": 0.9, "LDA": 0.5, "PBE0": 1.0, "ωB97M-V": 1.1, "Hartree–Fock": 1.4, "MP2": 1.0, "CCSD(T)": 1.0}, {"member": "P", "r²SCAN": 0.4, "LDA": -0.1, "PBE0": 0.5, "ωB97M-V": 0.5, "Hartree–Fock": 1.0, "MP2": 0.5, "CCSD(T)": 0.5}, {"member": "S", "r²SCAN": 0.1, "LDA": -0.5, "PBE0": 0.1, "ωB97M-V": 0.2, "Hartree–Fock": 0.8, "MP2": 0.0, "CCSD(T)": 0.1}, {"member": "Cl", "r²SCAN": 1.4, "LDA": 0.8, "PBE0": 1.4, "ωB97M-V": 1.6, "Hartree–Fock": 2.0, "MP2": 1.4, "CCSD(T)": 1.5}, {"member": "Ar", "r²SCAN": 4.7, "LDA": 4.0, "PBE0": 4.6, "ωB97M-V": 4.8, "Hartree–Fock": 5.3, "MP2": 4.7, "CCSD(T)": 4.7}, {"member": "K", "r²SCAN": 5.9, "LDA": 5.1, "PBE0": 5.9, "ωB97M-V": 6.0, "Hartree–Fock": 6.9, "MP2": 6.1, "CCSD(T)": 6.1}, {"member": "Ca", "r²SCAN": 5.5, "LDA": 4.8, "PBE0": 5.6, "ωB97M-V": 5.9, "Hartree–Fock": 6.8, "MP2": 6.1, "CCSD(T)": 6.0}, {"member": "Sc", "r²SCAN": 4.2, "LDA": 3.4, "PBE0": 4.3, "ωB97M-V": 4.5, "Hartree–Fock": 5.3, "MP2": 4.6, "CCSD(T)": 4.6}, {"member": "Ti", "r²SCAN": 2.9, "LDA": 2.1, "PBE0": 2.9, "ωB97M-V": 3.2, "Hartree–Fock": 4.0, "MP2": 3.2, "CCSD(T)": 3.3}, {"member": "V", "r²SCAN": 1.5, "LDA": 0.7, "PBE0": 1.5, "ωB97M-V": 1.6, "Hartree–Fock": 2.3, "MP2": 1.6, "CCSD(T)": 1.7}, {"member": "Cr", "r²SCAN": 0.4, "LDA": -0.5, "PBE0": 0.4, "ωB97M-V": 0.5, "Hartree–Fock": 1.4, "MP2": 0.4, "CCSD(T)": 0.5}, {"member": "Mn", "r²SCAN": -1.1, "LDA": -2.0, "PBE0": -1.0, "ωB97M-V": -0.9, "Hartree–Fock": 0.5, "MP2": -1.1, "CCSD(T)": -0.7}, {"member": "Fe", "r²SCAN": -3.2, "LDA": -4.1, "PBE0": -3.1, "ωB97M-V": -3.0, "Hartree–Fock": -1.6, "MP2": -3.4, "CCSD(T)": -2.9}, {"member": "Co", "r²SCAN": -4.8, "LDA": -5.5, "PBE0": -4.7, "ωB97M-V": -4.6, "Hartree–Fock": -3.5, "MP2": -4.8, "CCSD(T)": -4.6}, {"member": "Ni", "r²SCAN": -5.5, "LDA": -6.0, "PBE0": -5.5, "ωB97M-V": -5.3, "Hartree–Fock": -4.6, "MP2": -5.5, "CCSD(T)": -5.4}, {"member": "Cu", "r²SCAN": -5.5, "LDA": -5.8, "PBE0": -5.4, "ωB97M-V": -5.2, "Hartree–Fock": -5.1, "MP2": -5.2, "CCSD(T)": -5.3}, {"member": "Zn", "r²SCAN": -4.8, "LDA": -5.1, "PBE0": -4.7, "ωB97M-V": -4.6, "Hartree–Fock": -4.5, "MP2": -4.6, "CCSD(T)": -4.6}, {"member": "Ga", "r²SCAN": -4.9, "LDA": -5.2, "PBE0": -4.7, "ωB97M-V": -4.6, "Hartree–Fock": -4.5, "MP2": -4.8, "CCSD(T)": -4.7}, {"member": "Ge", "r²SCAN": -4.7, "LDA": -5.1, "PBE0": -4.6, "ωB97M-V": -4.5, "Hartree–Fock": -4.3, "MP2": -4.6, "CCSD(T)": -4.6}, {"member": "As", "r²SCAN": -4.5, "LDA": -5.0, "PBE0": -4.4, "ωB97M-V": -4.4, "Hartree–Fock": -4.0, "MP2": -4.5, "CCSD(T)": -4.4}, {"member": "Se", "r²SCAN": -4.2, "LDA": -4.7, "PBE0": -4.2, "ωB97M-V": -4.1, "Hartree–Fock": -3.7, "MP2": -4.3, "CCSD(T)": -4.2}, {"member": "Br", "r²SCAN": -2.5, "LDA": -3.0, "PBE0": -2.5, "ωB97M-V": -2.3, "Hartree–Fock": -2.0, "MP2": -2.5, "CCSD(T)": -2.4}, {"member": "Kr", "r²SCAN": 0.6, "LDA": 0.0, "PBE0": 0.6, "ωB97M-V": 0.7, "Hartree–Fock": 1.1, "MP2": 0.5, "CCSD(T)": 0.6}, {"member": "Rb", "r²SCAN": 2.1, "LDA": 1.5, "PBE0": 2.1, "ωB97M-V": 2.3, "Hartree–Fock": 2.8, "MP2": 2.2, "CCSD(T)": 2.2}, {"member": "Sr", "r²SCAN": 2.7, "LDA": 2.1, "PBE0": 2.7, "ωB97M-V": 3.0, "Hartree–Fock": 3.5, "MP2": 3.0, "CCSD(T)": 3.0}, {"member": "Y", "r²SCAN": 2.2, "LDA": 1.7, "PBE0": 2.3, "ωB97M-V": 2.5, "Hartree–Fock": 3.0, "MP2": 2.5, "CCSD(T)": 2.5}, {"member": "Zr", "r²SCAN": 1.8, "LDA": 1.1, "PBE0": 1.8, "ωB97M-V": 1.9, "Hartree–Fock": 2.6, "MP2": 1.9, "CCSD(T)": 2.0}, {"member": "Nb", "r²SCAN": 1.3, "LDA": 0.7, "PBE0": 1.3, "ωB97M-V": 1.4, "Hartree–Fock": 2.2, "MP2": 1.4, "CCSD(T)": 1.4}, {"member": "Mo", "r²SCAN": 1.0, "LDA": 0.2, "PBE0": 0.9, "ωB97M-V": 0.9, "Hartree–Fock": 2.1, "MP2": 0.9, "CCSD(T)": 1.0}, {"member": "Tc", "r²SCAN": 0.0, "LDA": -0.8, "PBE0": -0.1, "ωB97M-V": 0.0, "Hartree–Fock": 1.2, "MP2": 0.0, "CCSD(T)": 0.1}, {"member": "Ru", "r²SCAN": -1.2, "LDA": -1.9, "PBE0": -1.2, "ωB97M-V": -1.2, "Hartree–Fock": -0.2, "MP2": -1.3, "CCSD(T)": -1.1}, {"member": "Rh", "r²SCAN": -1.8, "LDA": -2.4, "PBE0": -1.8, "ωB97M-V": -1.7, "Hartree–Fock": -1.0, "MP2": -1.8, "CCSD(T)": -1.7}, {"member": "Pd", "r²SCAN": -1.3, "LDA": -1.7, "PBE0": -1.3, "ωB97M-V": -1.0, "Hartree–Fock": -0.9, "MP2": -1.2, "CCSD(T)": -1.2}, {"member": "Ag", "r²SCAN": -0.5, "LDA": -0.9, "PBE0": -0.4, "ωB97M-V": -0.2, "Hartree–Fock": 0.0, "MP2": -0.4, "CCSD(T)": -0.3}, {"member": "Cd", "r²SCAN": 0.3, "LDA": -0.2, "PBE0": 0.3, "ωB97M-V": 0.5, "Hartree–Fock": 0.6, "MP2": 0.4, "CCSD(T)": 0.4}, {"member": "In", "r²SCAN": 0.0, "LDA": -0.4, "PBE0": 0.1, "ωB97M-V": 0.2, "Hartree–Fock": 0.5, "MP2": 0.0, "CCSD(T)": 0.2}, {"member": "Sn", "r²SCAN": 0.0, "LDA": -0.5, "PBE0": 0.0, "ωB97M-V": 0.2, "Hartree–Fock": 0.5, "MP2": 0.0, "CCSD(T)": 0.1}, {"member": "Sb", "r²SCAN": 0.0, "LDA": -0.6, "PBE0": 0.0, "ωB97M-V": 0.1, "Hartree–Fock": 0.6, "MP2": 0.0, "CCSD(T)": 0.0}, {"member": "Te", "r²SCAN": -0.2, "LDA": -0.8, "PBE0": -0.2, "ωB97M-V": -0.1, "Hartree–Fock": 0.4, "MP2": -0.3, "CCSD(T)": -0.2}, {"member": "I", "r²SCAN": 0.8, "LDA": 0.3, "PBE0": 0.8, "ωB97M-V": 1.0, "Hartree–Fock": 1.4, "MP2": 0.8, "CCSD(T)": 0.9}, {"member": "Xe", "r²SCAN": 3.1, "LDA": 2.5, "PBE0": 3.0, "ωB97M-V": 3.2, "Hartree–Fock": 3.7, "MP2": 3.0, "CCSD(T)": 3.0}, {"member": "Cs", "r²SCAN": 3.8, "LDA": 3.2, "PBE0": 3.9, "ωB97M-V": 4.0, "Hartree–Fock": 4.6, "MP2": 4.0, "CCSD(T)": 4.0}, {"member": "Ba", "r²SCAN": 3.7, "LDA": 3.1, "PBE0": 3.8, "ωB97M-V": 4.1, "Hartree–Fock": 4.7, "MP2": 4.3, "CCSD(T)": 4.2}, {"member": "La", "r²SCAN": 2.3, "LDA": 1.7, "PBE0": 2.5, "ωB97M-V": 2.7, "Hartree–Fock": 3.8, "MP2": 3.1, "CCSD(T)": 3.2}, {"member": "Lu", "r²SCAN": -4.7, "LDA": -5.1, "PBE0": -4.5, "ωB97M-V": -4.3, "Hartree–Fock": -3.9, "MP2": -4.7, "CCSD(T)": -4.5}, {"member": "Hf", "r²SCAN": -4.6, "LDA": -5.0, "PBE0": -4.4, "ωB97M-V": -4.2, "Hartree–Fock": -3.8, "MP2": -4.5, "CCSD(T)": -4.3}, {"member": "Ta", "r²SCAN": -4.5, "LDA": -5.0, "PBE0": -4.4, "ωB97M-V": -4.2, "Hartree–Fock": -3.8, "MP2": -4.5, "CCSD(T)": -4.3}, {"member": "W", "r²SCAN": -4.4, "LDA": -5.1, "PBE0": -4.3, "ωB97M-V": -4.3, "Hartree–Fock": -3.4, "MP2": -4.6, "CCSD(T)": -4.4}, {"member": "Re", "r²SCAN": -4.6, "LDA": -5.2, "PBE0": -4.5, "ωB97M-V": -4.3, "Hartree–Fock": -3.4, "MP2": -4.5, "CCSD(T)": -4.3}, {"member": "Os", "r²SCAN": -5.2, "LDA": -5.9, "PBE0": -5.2, "ωB97M-V": -5.1, "Hartree–Fock": -4.2, "MP2": -4.9, "CCSD(T)": -4.8}, {"member": "Ir", "r²SCAN": -5.6, "LDA": -6.1, "PBE0": -5.6, "ωB97M-V": -5.4, "Hartree–Fock": -4.8, "MP2": -5.2, "CCSD(T)": -5.1}, {"member": "Pt", "r²SCAN": -5.1, "LDA": -5.5, "PBE0": -5.0, "ωB97M-V": -4.9, "Hartree–Fock": -4.6, "MP2": -4.7, "CCSD(T)": -4.6}, {"member": "Au", "r²SCAN": -3.8, "LDA": -4.2, "PBE0": -3.7, "ωB97M-V": -3.5, "Hartree–Fock": -3.4, "MP2": -3.3, "CCSD(T)": -3.3}, {"member": "Hg", "r²SCAN": -2.4, "LDA": -2.7, "PBE0": -2.3, "ωB97M-V": -2.2, "Hartree–Fock": -2.1, "MP2": -1.9, "CCSD(T)": -1.9}, {"member": "Tl", "r²SCAN": -2.2, "LDA": -2.6, "PBE0": -2.2, "ωB97M-V": -2.0, "Hartree–Fock": -1.8, "MP2": -2.1, "CCSD(T)": -2.0}, {"member": "Pb", "r²SCAN": -1.9, "LDA": -2.4, "PBE0": -1.9, "ωB97M-V": -1.8, "Hartree–Fock": -1.5, "MP2": -1.9, "CCSD(T)": -1.8}, {"member": "Bi", "r²SCAN": -1.7, "LDA": -2.2, "PBE0": -1.7, "ωB97M-V": -1.6, "Hartree–Fock": -1.1, "MP2": -1.7, "CCSD(T)": -1.6}], "agreement": {"margin": 0.5, "all methods but Hartree–Fock": {"on_each_member's_sign": {"agree": 55, "disagree": 0, "too_close_to_tell": 15}, "on_each_pair's_order": {"agree": 2115, "disagree": 0, "too_close_to_tell": 300}}, "all methods": {"on_each_member's_sign": {"agree": 51, "disagree": 2, "too_close_to_tell": 17}, "on_each_pair's_order": {"agree": 2079, "disagree": 3, "too_close_to_tell": 333}}, "LDA against r²SCAN": {"on_each_member's_sign": {"agree": 55, "disagree": 0, "too_close_to_tell": 15}, "on_each_pair's_order": {"agree": 2150, "disagree": 0, "too_close_to_tell": 265}, "mean_difference": -0.564, "mean_absolute_difference_as_percent_of_the_mean_size": 19.8, "mean_absolute_difference_in_changes_between_members_as_percent_of_their_mean_size": 4.9}, "PBE0 against r²SCAN": {"on_each_member's_sign": {"agree": 60, "disagree": 0, "too_close_to_tell": 10}, "on_each_pair's_order": {"agree": 2172, "disagree": 0, "too_close_to_tell": 243}, "mean_difference": 0.0329, "mean_absolute_difference_as_percent_of_the_mean_size": 2.0, "mean_absolute_difference_in_changes_between_members_as_percent_of_their_mean_size": 2.0}, "ωB97M-V against r²SCAN": {"on_each_member's_sign": {"agree": 60, "disagree": 0, "too_close_to_tell": 10}, "on_each_pair's_order": {"agree": 2166, "disagree": 0, "too_close_to_tell": 249}, "mean_difference": 0.181, "mean_absolute_difference_as_percent_of_the_mean_size": 6.5, "mean_absolute_difference_in_changes_between_members_as_percent_of_their_mean_size": 2.9}, "MP2 against r²SCAN": {"on_each_member's_sign": {"agree": 59, "disagree": 0, "too_close_to_tell": 11}, "on_each_pair's_order": {"agree": 2150, "disagree": 0, "too_close_to_tell": 265}, "mean_difference": 0.116, "mean_absolute_difference_as_percent_of_the_mean_size": 5.2, "mean_absolute_difference_in_changes_between_members_as_percent_of_their_mean_size": 5.0}, "CCSD(T) against r²SCAN": {"on_each_member's_sign": {"agree": 60, "disagree": 0, "too_close_to_tell": 10}, "on_each_pair's_order": {"agree": 2148, "disagree": 0, "too_close_to_tell": 267}, "mean_difference": 0.187, "mean_absolute_difference_as_percent_of_the_mean_size": 6.7, "mean_absolute_difference_in_changes_between_members_as_percent_of_their_mean_size": 4.5}, "Hartree–Fock against r²SCAN": {"on_each_member's_sign": {"agree": 56, "disagree": 0, "too_close_to_tell": 14}, "on_each_pair's_order": {"agree": 2132, "disagree": 1, "too_close_to_tell": 282}, "mean_difference": 0.71, "mean_absolute_difference_as_percent_of_the_mean_size": 24.9, "mean_absolute_difference_in_changes_between_members_as_percent_of_their_mean_size": 9.0}}}, {"quantity": "the closest approach at 1000 eV, in Å", "methods_and_checks": [{"for": ["H", "He", "Li", "Be", "B", "C", "N", "O", "F", "Ne", "Na", "Mg", "Al", "Si", "P", "S", "Cl", "Ar", "K", "Ca", "Sc", "Ti", "V", "Cr", "Mn", "Fe", "Co", "Ni", "Cu", "Zn", "Ga", "Ge", "As", "Se", "Br", "Kr", "Rb", "Sr", "Y", "Zr", "Nb", "Mo", "Ru", "Rh", "Pd", "Ag", "Cd", "In", "Sn", "Sb", "Te", "I", "Xe", "Cs", "Ba", "La", "Lu", "Hf", "Ta", "W", "Re", "Os", "Ir", "Pt", "Au", "Hg", "Tl", "Pb", "Bi"], "about": "All-electron calculations in PySCF, spin-unrestricted, with scalar relativity (spin-free X2C), Gaussian nuclei, density fitting and no spin–orbit coupling. The basis is Dyall's uncontracted all-electron triple-zeta one, to which we added even-tempered diffuse functions, and d and f functions in its gaps. It has no counterpoise correction. Of the functionals, r²SCAN is the main one, and only ωB97M-V has a term for dispersion. At each distance r²SCAN searched the spins and the numbers of filled σ, π, δ and φ orbitals, in the like double-zeta basis, with real orbitals and the symmetry C2v. It moved one electron at a time, tried the neighbouring distances' configurations and orbitals, and tried opposite spins on the two atoms. The other methods ranked up to twelve of its configurations within 2 eV of its lowest, in that basis. Its own lowest few and each of theirs were then run in the triple-zeta basis, where each method gives its lowest. They all start from r²SCAN's orbitals, so they can miss a state that it puts higher or lacks, as where Hartree–Fock would part the two spins further, or slide into another of the same symmetry. No solution's stability was tested, so one may be a saddle point, and too high. For each free atom, up to eight within 2 eV were run in every method. A d-block atom was also run from every high-spin filling of its s and d orbitals, and of their hybrids. Under about 100 eV, Hartree–Fock then made a like search of its own for the pair, and gives the lower of its two results. MP2 and CCSD(T) weren't run on that search's states. The turning point of a head-on collision with that energy in the centre-of-mass frame, by interpolating each method's energies. MP2 and CCSD(T) freeze the inner shells of heavy pairs. Hartree–Fock has no correlation, so it's also tallied apart. Pairs of noble gases missed our check against 26 curves of 14 pairs, which were fitted to the scattering of fast beams between 1954 and 1974, and mostly come from one review (Leonas, Sov. Phys. Usp. 15, 266 (1973)). At the middles of those curves, from 0.4 to 78 eV, r²SCAN's closest approach is off by a mean 5.4% (the mark was 5%, the signed mean is +3.7% and the worst 13%), CCSD(T)'s by 5.4% and the ZBL formula's by 9.7%. In its changes between pairs, of a mean 0.61 Å, r²SCAN is off by 21% (the mark was a third), with the right sign in 219 of the 222 over 0.1 Å. Other pairs are unchecked."}, {"for": ["Tc"], "about": "All-electron calculations in PySCF, spin-unrestricted, with scalar relativity (spin-free X2C), Gaussian nuclei, density fitting and no spin–orbit coupling. The basis is Dyall's uncontracted all-electron triple-zeta one, to which we added even-tempered diffuse functions, and d and f functions in its gaps. It has no counterpoise correction. Of the functionals, r²SCAN is the main one, and only ωB97M-V has a term for dispersion. At each distance r²SCAN searched the spins and the numbers of filled σ, π, δ and φ orbitals, in the like double-zeta basis, with real orbitals and the symmetry C2v. It moved one electron at a time, tried the neighbouring distances' configurations and orbitals, and tried opposite spins on the two atoms. The other methods ranked up to twelve of its configurations within 2 eV of its lowest, in that basis. Its own lowest few and each of theirs were then run in the triple-zeta basis, where each method gives its lowest. They all start from r²SCAN's orbitals, so they can miss a state that it puts higher or lacks, as where Hartree–Fock would part the two spins further, or slide into another of the same symmetry. No solution's stability was tested, so one may be a saddle point, and too high. For each free atom, up to eight within 2 eV were run in every method. A d-block atom was also run from every high-spin filling of its s and d orbitals, and of their hybrids. Under about 100 eV, Hartree–Fock then made a like search of its own for the pair, and gives the lower of its two results. MP2 and CCSD(T) weren't run on that search's states. Since r²SCAN doesn't keep Tc's d⁵s², every method, with MP2 and CCSD(T), was also run under about 15 eV from the free atoms' Hartree–Fock orbitals, with Tc in that state and any spins opposed, and gives its lowest result. The turning point of a head-on collision with that energy in the centre-of-mass frame, by interpolating each method's energies. MP2 and CCSD(T) freeze the inner shells of heavy pairs. Hartree–Fock has no correlation, so it's also tallied apart. Pairs of noble gases missed our check against 26 curves of 14 pairs, which were fitted to the scattering of fast beams between 1954 and 1974, and mostly come from one review (Leonas, Sov. Phys. Usp. 15, 266 (1973)). At the middles of those curves, from 0.4 to 78 eV, r²SCAN's closest approach is off by a mean 5.4% (the mark was 5%, the signed mean is +3.7% and the worst 13%), CCSD(T)'s by 5.4% and the ZBL formula's by 9.7%. In its changes between pairs, of a mean 0.61 Å, r²SCAN is off by 21% (the mark was a third), with the right sign in 219 of the 222 over 0.1 Å. Other pairs are unchecked."}], "members": [{"member": "H", "r²SCAN": 0.1, "LDA": 0.1, "PBE0": 0.1, "ωB97M-V": 0.1, "Hartree–Fock": 0.1, "MP2": 0.1, "CCSD(T)": 0.1}, {"member": "He", "r²SCAN": 0.153, "LDA": 0.153, "PBE0": 0.153, "ωB97M-V": 0.153, "Hartree–Fock": 0.153, "MP2": 0.153, "CCSD(T)": 0.153}, {"member": "Li", "r²SCAN": 0.189, "LDA": 0.189, "PBE0": 0.189, "ωB97M-V": 0.189, "Hartree–Fock": 0.189, "MP2": 0.189, "CCSD(T)": 0.189}, {"member": "Be", "r²SCAN": 0.219, "LDA": 0.219, "PBE0": 0.219, "ωB97M-V": 0.219, "Hartree–Fock": 0.219, "MP2": 0.219, "CCSD(T)": 0.219}, {"member": "B", "r²SCAN": 0.247, "LDA": 0.247, "PBE0": 0.247, "ωB97M-V": 0.247, "Hartree–Fock": 0.248, "MP2": 0.247, "CCSD(T)": 0.247}, {"member": "C", "r²SCAN": 0.27, "LDA": 0.27, "PBE0": 0.27, "ωB97M-V": 0.27, "Hartree–Fock": 0.271, "MP2": 0.271, "CCSD(T)": 0.271}, {"member": "N", "r²SCAN": 0.288, "LDA": 0.288, "PBE0": 0.288, "ωB97M-V": 0.288, "Hartree–Fock": 0.289, "MP2": 0.288, "CCSD(T)": 0.289}, {"member": "O", "r²SCAN": 0.303, "LDA": 0.302, "PBE0": 0.303, "ωB97M-V": 0.303, "Hartree–Fock": 0.303, "MP2": 0.303, "CCSD(T)": 0.303}, {"member": "F", "r²SCAN": 0.315, "LDA": 0.314, "PBE0": 0.315, "ωB97M-V": 0.315, "Hartree–Fock": 0.316, "MP2": 0.315, "CCSD(T)": 0.315}, {"member": "Ne", "r²SCAN": 0.327, "LDA": 0.326, "PBE0": 0.326, "ωB97M-V": 0.327, "Hartree–Fock": 0.327, "MP2": 0.327, "CCSD(T)": 0.327}, {"member": "Na", "r²SCAN": 0.336, "LDA": 0.336, "PBE0": 0.336, "ωB97M-V": 0.337, "Hartree–Fock": 0.337, "MP2": 0.337, "CCSD(T)": 0.337}, {"member": "Mg", "r²SCAN": 0.346, "LDA": 0.345, "PBE0": 0.346, "ωB97M-V": 0.346, "Hartree–Fock": 0.346, "MP2": 0.346, "CCSD(T)": 0.346}, {"member": "Al", "r²SCAN": 0.356, "LDA": 0.355, "PBE0": 0.356, "ωB97M-V": 0.356, "Hartree–Fock": 0.356, "MP2": 0.356, "CCSD(T)": 0.356}, {"member": "Si", "r²SCAN": 0.366, "LDA": 0.365, "PBE0": 0.366, "ωB97M-V": 0.366, "Hartree–Fock": 0.366, "MP2": 0.366, "CCSD(T)": 0.366}, {"member": "P", "r²SCAN": 0.377, "LDA": 0.376, "PBE0": 0.377, "ωB97M-V": 0.377, "Hartree–Fock": 0.378, "MP2": 0.377, "CCSD(T)": 0.377}, {"member": "S", "r²SCAN": 0.388, "LDA": 0.387, "PBE0": 0.388, "ωB97M-V": 0.388, "Hartree–Fock": 0.389, "MP2": 0.388, "CCSD(T)": 0.388}, {"member": "Cl", "r²SCAN": 0.399, "LDA": 0.398, "PBE0": 0.399, "ωB97M-V": 0.399, "Hartree–Fock": 0.4, "MP2": 0.399, "CCSD(T)": 0.4}, {"member": "Ar", "r²SCAN": 0.409, "LDA": 0.408, "PBE0": 0.409, "ωB97M-V": 0.409, "Hartree–Fock": 0.41, "MP2": 0.409, "CCSD(T)": 0.409}, {"member": "K", "r²SCAN": 0.415, "LDA": 0.414, "PBE0": 0.415, "ωB97M-V": 0.415, "Hartree–Fock": 0.416, "MP2": 0.415, "CCSD(T)": 0.415}, {"member": "Ca", "r²SCAN": 0.418, "LDA": 0.417, "PBE0": 0.418, "ωB97M-V": 0.418, "Hartree–Fock": 0.419, "MP2": 0.418, "CCSD(T)": 0.418}, {"member": "Sc", "r²SCAN": 0.419, "LDA": 0.418, "PBE0": 0.419, "ωB97M-V": 0.419, "Hartree–Fock": 0.42, "MP2": 0.419, "CCSD(T)": 0.419}, {"member": "Ti", "r²SCAN": 0.419, "LDA": 0.418, "PBE0": 0.419, "ωB97M-V": 0.42, "Hartree–Fock": 0.42, "MP2": 0.419, "CCSD(T)": 0.419}, {"member": "V", "r²SCAN": 0.421, "LDA": 0.42, "PBE0": 0.421, "ωB97M-V": 0.421, "Hartree–Fock": 0.421, "MP2": 0.421, "CCSD(T)": 0.421}, {"member": "Cr", "r²SCAN": 0.422, "LDA": 0.421, "PBE0": 0.422, "ωB97M-V": 0.422, "Hartree–Fock": 0.423, "MP2": 0.422, "CCSD(T)": 0.422}, {"member": "Mn", "r²SCAN": 0.424, "LDA": 0.423, "PBE0": 0.424, "ωB97M-V": 0.424, "Hartree–Fock": 0.425, "MP2": 0.424, "CCSD(T)": 0.424}, {"member": "Fe", "r²SCAN": 0.427, "LDA": 0.426, "PBE0": 0.426, "ωB97M-V": 0.427, "Hartree–Fock": 0.427, "MP2": 0.426, "CCSD(T)": 0.427}, {"member": "Co", "r²SCAN": 0.43, "LDA": 0.429, "PBE0": 0.43, "ωB97M-V": 0.43, "Hartree–Fock": 0.43, "MP2": 0.43, "CCSD(T)": 0.43}, {"member": "Ni", "r²SCAN": 0.434, "LDA": 0.433, "PBE0": 0.434, "ωB97M-V": 0.434, "Hartree–Fock": 0.435, "MP2": 0.434, "CCSD(T)": 0.434}, {"member": "Cu", "r²SCAN": 0.44, "LDA": 0.439, "PBE0": 0.44, "ωB97M-V": 0.44, "Hartree–Fock": 0.44, "MP2": 0.44, "CCSD(T)": 0.44}, {"member": "Zn", "r²SCAN": 0.446, "LDA": 0.445, "PBE0": 0.446, "ωB97M-V": 0.446, "Hartree–Fock": 0.446, "MP2": 0.446, "CCSD(T)": 0.446}, {"member": "Ga", "r²SCAN": 0.451, "LDA": 0.45, "PBE0": 0.451, "ωB97M-V": 0.451, "Hartree–Fock": 0.451, "MP2": 0.451, "CCSD(T)": 0.451}, {"member": "Ge", "r²SCAN": 0.456, "LDA": 0.455, "PBE0": 0.455, "ωB97M-V": 0.456, "Hartree–Fock": 0.456, "MP2": 0.456, "CCSD(T)": 0.456}, {"member": "As", "r²SCAN": 0.462, "LDA": 0.461, "PBE0": 0.461, "ωB97M-V": 0.462, "Hartree–Fock": 0.462, "MP2": 0.462, "CCSD(T)": 0.462}, {"member": "Se", "r²SCAN": 0.468, "LDA": 0.467, "PBE0": 0.468, "ωB97M-V": 0.468, "Hartree–Fock": 0.468, "MP2": 0.468, "CCSD(T)": 0.468}, {"member": "Br", "r²SCAN": 0.475, "LDA": 0.474, "PBE0": 0.475, "ωB97M-V": 0.475, "Hartree–Fock": 0.476, "MP2": 0.475, "CCSD(T)": 0.475}, {"member": "Kr", "r²SCAN": 0.482, "LDA": 0.481, "PBE0": 0.482, "ωB97M-V": 0.483, "Hartree–Fock": 0.483, "MP2": 0.483, "CCSD(T)": 0.483}, {"member": "Rb", "r²SCAN": 0.488, "LDA": 0.487, "PBE0": 0.488, "ωB97M-V": 0.488, "Hartree–Fock": 0.489, "MP2": 0.488, "CCSD(T)": 0.488}, {"member": "Sr", "r²SCAN": 0.492, "LDA": 0.491, "PBE0": 0.492, "ωB97M-V": 0.493, "Hartree–Fock": 0.494, "MP2": 0.493, "CCSD(T)": 0.493}, {"member": "Y", "r²SCAN": 0.495, "LDA": 0.494, "PBE0": 0.495, "ωB97M-V": 0.496, "Hartree–Fock": 0.497, "MP2": 0.496, "CCSD(T)": 0.496}, {"member": "Zr", "r²SCAN": 0.498, "LDA": 0.497, "PBE0": 0.498, "ωB97M-V": 0.498, "Hartree–Fock": 0.499, "MP2": 0.498, "CCSD(T)": 0.498}, {"member": "Nb", "r²SCAN": 0.5, "LDA": 0.498, "PBE0": 0.499, "ωB97M-V": 0.5, "Hartree–Fock": 0.5, "MP2": 0.5, "CCSD(T)": 0.5}, {"member": "Mo", "r²SCAN": 0.501, "LDA": 0.5, "PBE0": 0.501, "ωB97M-V": 0.501, "Hartree–Fock": 0.502, "MP2": 0.501, "CCSD(T)": 0.501}, {"member": "Tc", "r²SCAN": 0.503, "LDA": 0.502, "PBE0": 0.502, "ωB97M-V": 0.503, "Hartree–Fock": 0.503, "MP2": 0.503, "CCSD(T)": 0.503}, {"member": "Ru", "r²SCAN": 0.504, "LDA": 0.503, "PBE0": 0.504, "ωB97M-V": 0.504, "Hartree–Fock": 0.505, "MP2": 0.504, "CCSD(T)": 0.504}, {"member": "Rh", "r²SCAN": 0.507, "LDA": 0.506, "PBE0": 0.507, "ωB97M-V": 0.507, "Hartree–Fock": 0.507, "MP2": 0.507, "CCSD(T)": 0.507}, {"member": "Pd", "r²SCAN": 0.51, "LDA": 0.509, "PBE0": 0.51, "ωB97M-V": 0.51, "Hartree–Fock": 0.511, "MP2": 0.51, "CCSD(T)": 0.51}, {"member": "Ag", "r²SCAN": 0.514, "LDA": 0.513, "PBE0": 0.514, "ωB97M-V": 0.514, "Hartree–Fock": 0.514, "MP2": 0.514, "CCSD(T)": 0.514}, {"member": "Cd", "r²SCAN": 0.517, "LDA": 0.516, "PBE0": 0.517, "ωB97M-V": 0.517, "Hartree–Fock": 0.518, "MP2": 0.518, "CCSD(T)": 0.518}, {"member": "In", "r²SCAN": 0.52, "LDA": 0.519, "PBE0": 0.52, "ωB97M-V": 0.52, "Hartree–Fock": 0.521, "MP2": 0.52, "CCSD(T)": 0.52}, {"member": "Sn", "r²SCAN": 0.523, "LDA": 0.522, "PBE0": 0.523, "ωB97M-V": 0.523, "Hartree–Fock": 0.524, "MP2": 0.523, "CCSD(T)": 0.523}, {"member": "Sb", "r²SCAN": 0.527, "LDA": 0.526, "PBE0": 0.527, "ωB97M-V": 0.527, "Hartree–Fock": 0.528, "MP2": 0.527, "CCSD(T)": 0.527}, {"member": "Te", "r²SCAN": 0.531, "LDA": 0.53, "PBE0": 0.531, "ωB97M-V": 0.531, "Hartree–Fock": 0.532, "MP2": 0.531, "CCSD(T)": 0.532}, {"member": "I", "r²SCAN": 0.535, "LDA": 0.534, "PBE0": 0.535, "ωB97M-V": 0.535, "Hartree–Fock": 0.537, "MP2": 0.536, "CCSD(T)": 0.536}, {"member": "Xe", "r²SCAN": 0.539, "LDA": 0.537, "PBE0": 0.539, "ωB97M-V": 0.539, "Hartree–Fock": 0.541, "MP2": 0.539, "CCSD(T)": 0.54}, {"member": "Cs", "r²SCAN": 0.54, "LDA": 0.539, "PBE0": 0.54, "ωB97M-V": 0.541, "Hartree–Fock": 0.543, "MP2": 0.541, "CCSD(T)": 0.541}, {"member": "Ba", "r²SCAN": 0.54, "LDA": 0.539, "PBE0": 0.54, "ωB97M-V": 0.541, "Hartree–Fock": 0.543, "MP2": 0.541, "CCSD(T)": 0.542}, {"member": "La", "r²SCAN": 0.538, "LDA": 0.537, "PBE0": 0.538, "ωB97M-V": 0.539, "Hartree–Fock": 0.541, "MP2": 0.539, "CCSD(T)": 0.54}, {"member": "Lu", "r²SCAN": 0.533, "LDA": 0.532, "PBE0": 0.533, "ωB97M-V": 0.534, "Hartree–Fock": 0.534, "MP2": 0.533, "CCSD(T)": 0.533}, {"member": "Hf", "r²SCAN": 0.536, "LDA": 0.535, "PBE0": 0.536, "ωB97M-V": 0.536, "Hartree–Fock": 0.536, "MP2": 0.535, "CCSD(T)": 0.535}, {"member": "Ta", "r²SCAN": 0.538, "LDA": 0.537, "PBE0": 0.538, "ωB97M-V": 0.538, "Hartree–Fock": 0.538, "MP2": 0.537, "CCSD(T)": 0.538}, {"member": "W", "r²SCAN": 0.54, "LDA": 0.54, "PBE0": 0.54, "ωB97M-V": 0.541, "Hartree–Fock": 0.541, "MP2": 0.54, "CCSD(T)": 0.54}, {"member": "Re", "r²SCAN": 0.543, "LDA": 0.542, "PBE0": 0.543, "ωB97M-V": 0.543, "Hartree–Fock": 0.544}, {"member": "Os", "r²SCAN": 0.546, "LDA": 0.545, "PBE0": 0.546, "ωB97M-V": 0.546, "Hartree–Fock": 0.546}, {"member": "Ir", "r²SCAN": 0.549, "LDA": 0.548, "PBE0": 0.549, "ωB97M-V": 0.549, "Hartree–Fock": 0.549}, {"member": "Pt", "r²SCAN": 0.552, "LDA": 0.552, "PBE0": 0.552, "ωB97M-V": 0.553, "Hartree–Fock": 0.553}, {"member": "Au", "r²SCAN": 0.556, "LDA": 0.556, "PBE0": 0.556, "ωB97M-V": 0.557, "Hartree–Fock": 0.557}, {"member": "Hg", "r²SCAN": 0.56, "LDA": 0.559, "PBE0": 0.56, "ωB97M-V": 0.561, "Hartree–Fock": 0.561}, {"member": "Tl", "r²SCAN": 0.563, "LDA": 0.562, "PBE0": 0.563, "ωB97M-V": 0.563, "Hartree–Fock": 0.564, "MP2": 0.564, "CCSD(T)": 0.564}, {"member": "Pb", "r²SCAN": 0.566, "LDA": 0.565, "PBE0": 0.566, "ωB97M-V": 0.566, "Hartree–Fock": 0.567, "MP2": 0.567, "CCSD(T)": 0.567}, {"member": "Bi", "r²SCAN": 0.57, "LDA": 0.569, "PBE0": 0.57, "ωB97M-V": 0.57, "Hartree–Fock": 0.571, "MP2": 0.571, "CCSD(T)": 0.571}], "agreement": {"margin": 0.005, "all methods but Hartree–Fock": {"on_each_member's_sign": {"agree": 70, "disagree": 0}, "on_each_pair's_order": {"agree": 2311, "disagree": 0, "too_close_to_tell": 104}}, "all methods": {"on_each_member's_sign": {"agree": 70, "disagree": 0}, "on_each_pair's_order": {"agree": 2304, "disagree": 0, "too_close_to_tell": 111}}, "LDA against r²SCAN": {"on_each_member's_sign": {"agree": 70, "disagree": 0}, "on_each_pair's_order": {"agree": 2319, "disagree": 0, "too_close_to_tell": 96}, "mean_difference": -0.000871, "mean_absolute_difference_as_percent_of_the_mean_size": 0.2, "mean_absolute_difference_in_changes_between_members_as_percent_of_their_mean_size": 0.3}, "PBE0 against r²SCAN": {"on_each_member's_sign": {"agree": 70, "disagree": 0}, "on_each_pair's_order": {"agree": 2320, "disagree": 0, "too_close_to_tell": 95}, "mean_difference": -8.57e-05, "mean_absolute_difference_as_percent_of_the_mean_size": 0.0, "mean_absolute_difference_in_changes_between_members_as_percent_of_their_mean_size": 0.1}, "ωB97M-V against r²SCAN": {"on_each_member's_sign": {"agree": 70, "disagree": 0}, "on_each_pair's_order": {"agree": 2313, "disagree": 0, "too_close_to_tell": 102}, "mean_difference": 0.000186, "mean_absolute_difference_as_percent_of_the_mean_size": 0.0, "mean_absolute_difference_in_changes_between_members_as_percent_of_their_mean_size": 0.3}, "MP2 against r²SCAN": {"on_each_member's_sign": {"agree": 64, "disagree": 0}, "on_each_pair's_order": {"agree": 1929, "disagree": 0, "too_close_to_tell": 87}, "mean_difference": 0.000156, "mean_absolute_difference_as_percent_of_the_mean_size": 0.1, "mean_absolute_difference_in_changes_between_members_as_percent_of_their_mean_size": 0.4}, "CCSD(T) against r²SCAN": {"on_each_member's_sign": {"agree": 64, "disagree": 0}, "on_each_pair's_order": {"agree": 1930, "disagree": 0, "too_close_to_tell": 86}, "mean_difference": 0.000281, "mean_absolute_difference_as_percent_of_the_mean_size": 0.1, "mean_absolute_difference_in_changes_between_members_as_percent_of_their_mean_size": 0.4}, "Hartree–Fock against r²SCAN": {"on_each_member's_sign": {"agree": 70, "disagree": 0}, "on_each_pair's_order": {"agree": 2309, "disagree": 0, "too_close_to_tell": 106}, "mean_difference": 0.000771, "mean_absolute_difference_as_percent_of_the_mean_size": 0.2, "mean_absolute_difference_in_changes_between_members_as_percent_of_their_mean_size": 0.7}}}]}